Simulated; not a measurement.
{"series": "Capture at the levels of Pt_Si–Te_Si in silicon", "what_changes": "the charge", "about": "These values are gathered from the members' own records, and the series may have further members that aren't given here. A pair of members is compared in the methods that have both. The methods disagree on it if two put it in opposite orders, each by more than any stated margin, and it's otherwise too close to tell if one is within that margin. Signs are counted likewise. A percentage is null where the mean size is within the margin. Agreement between methods doesn't show that they're right.", "quantities": [{"quantity": "the level above the valence band, in eV", "methods_and_checks": ["DFT, in supercells of 120 to 224 sites, with the screened hybrid HSE06, r²SCAN with 1/ε∞ of exact exchange (DD-r²SCAN), the middle-range hybrid HISS and plain r²SCAN. Each has its own band edges and its own curves, along the line between the two charges' minima. A small v is a vacancy. HSE06's levels passed their lab check, missing 55 measured ones, mostly in Si, Ge and GaN, by 0.13 eV on average (10% of the gap), while HISS's and r²SCAN's failed it. HSE06's differences within a host missed by 0.14 eV, nearly their own mean size, its only three in oxides were about 0.4 eV too shallow, and no gate oxide or silicon nitride was checked."], "members": [{"member": "(+2/+1)", "HSE06": 0.25, "DD-r²SCAN": 0.23, "HISS": 0.35, "r²SCAN": 0.09}, {"member": "(+1/0)", "note": "Its own record has further notes.", "HSE06": 0.62, "DD-r²SCAN": 0.62, "HISS": 0.79, "r²SCAN": 0.44}], "agreement": {"margin": 0.03, "all methods": {"on_each_member's_sign": {"disagree": 0}, "on_each_pair's_order": {"disagree": 0}}, "DD-r²SCAN against HSE06": {"on_each_member's_sign": {"disagree": 0}, "on_each_pair's_order": {"disagree": 0}, "mean_difference": -0.01, "mean_absolute_difference_as_percent_of_the_mean_size": 2.3, "mean_absolute_difference_in_changes_between_members_as_percent_of_their_mean_size": 5.4}, "HISS against HSE06": {"on_each_member's_sign": {"disagree": 0}, "on_each_pair's_order": {"disagree": 0}, "mean_difference": 0.135, "mean_absolute_difference_as_percent_of_the_mean_size": 31.0, "mean_absolute_difference_in_changes_between_members_as_percent_of_their_mean_size": 18.9}, "r²SCAN against HSE06": {"on_each_member's_sign": {"disagree": 0}, "on_each_pair's_order": {"disagree": 0}, "mean_difference": -0.17, "mean_absolute_difference_as_percent_of_the_mean_size": 39.1, "mean_absolute_difference_in_changes_between_members_as_percent_of_their_mean_size": 5.4}}}, {"quantity": "the mean of the two charges' relaxation energies, in eV", "methods_and_checks": ["DFT, in supercells of 120 to 224 sites, with the screened hybrid HSE06, r²SCAN with 1/ε∞ of exact exchange (DD-r²SCAN), the middle-range hybrid HISS and plain r²SCAN. Each has its own band edges and its own curves, along the line between the two charges' minima. A small v is a vacancy. These missed their lab check: 20 in HSE06, mostly in GaN, were too large by 0.17 eV on average (53% of their mean), as an offset and not a factor, though changes within a host were good to 28%."], "members": [{"member": "(+2/+1)", "HSE06": 0.14, "HISS": 0.16, "r²SCAN": 0.1}, {"member": "(+1/0)", "note": "Its own record has further notes.", "HSE06": 0.17, "DD-r²SCAN": 0.16, "HISS": 0.19, "r²SCAN": 0.14}]}, {"quantity": "the classical barrier to capturing an electron, in eV, where the level is in the gap and the curves give one under 2.5"}, {"quantity": "the classical barrier to capturing a hole, in eV, where the level is in the gap and the curves give one under 2.5", "methods_and_checks": ["DFT, in supercells of 120 to 224 sites, with the screened hybrid HSE06, r²SCAN with 1/ε∞ of exact exchange (DD-r²SCAN), the middle-range hybrid HISS and plain r²SCAN. Each has its own band edges and its own curves, along the line between the two charges' minima. A small v is a vacancy. These missed their lab check: half of 16 in HSE06 were 0.12 to 2.3 eV where the measured activation energy is under 0.09, so a high one doesn't show that the real capture is slow."], "members": [{"member": "(+2/+1)", "HSE06": 0.02, "DD-r²SCAN": 0.02, "HISS": 0.06, "r²SCAN": 0.0}, {"member": "(+1/0)", "note": "Its own record has further notes. HSE06's, DD-r²SCAN's, HISS's and r²SCAN's rest on an extended curve."}]}]}